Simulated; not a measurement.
{"formula": "CaNiMnO(PO4)2", "space_group": "Pnma", "property": "relaxed structure and formation energy", "method": {"name": "r²SCAN+U (U = 2.4 eV on Ni and 1.7 eV on Mn)", "program": "dft", "known_error": "On oxides and halides with a U in our tests, it missed measured formation enthalpies by 0.03 eV per atom and volumes by 1% on average. Its competing phases and elements may have used any of our builds. Put on one zero, their energies agreed within 0.13 meV per atom in nine of ten, but about one magnetic run in fifty ended in another state."}, "notes": ["The hull is built from a list of measured and predicted phases of these elements, in the same method. Most of those were relaxed by a learned potential and then loosely by DFT, which in a few left the potential's cell as it was.", "The energies of the metals with a U, and of O₂, F₂ and Cl₂, each have a shift that is fitted to measured formation enthalpies.", "A label such as P1 counts that element's sites, in the structure's order.", "The formation energy is relative to fcc Ca, Ni's fitted energy, Mn's fitted energy, black P (measured enthalpies usually start from red P or else from white P, which lies higher) and O₂'s fitted energy.", "In our tests on oxides, the gap in r²SCAN with a U missed measured ones by 0.5 eV on average, and was about as often too wide as too narrow.", "r²SCAN+U can choose the wrong magnetic order, or give one to a crystal that really has none."], "caution": "Some of these results are doubtful; see the notes after them.", "structure": {"cell": {"a": 14.046, "b": 6.343, "c": 7.271}, "sites": [["Ca", "4c", 0.2162, 0.25, 0.1119], ["Ni", "4a", 0, 0, 0], ["Mn", "4c", 0.1182, 0.25, 0.6549], ["P", "4c", 0.3043, 0.25, 0.5977], ["P", "4c", 0.439, 0.25, 0.139], ["O", "4c", 0.0029, 0.25, 0.5285], ["O", "4c", 0.061, 0.25, 0.8654], ["O", "4c", 0.2244, 0.25, 0.4492], ["O", "4c", 0.2399, 0.25, 0.7753], ["O", "4c", 0.4959, 0.25, 0.3173], ["O", "8d", 0.1305, 0.5588, 0.6335], ["O", "8d", 0.1348, 0.5535, 0.0939]], "relaxed_in": "r²SCAN+U (U = 2.4 eV on Ni and 1.7 eV on Mn)", "before_relaxation": {"source": "a calculated one from the Materials Project", "space_group": "Pnma", "cell": {"a": 14.257, "b": 6.426, "c": 7.401}, "sites": [["Ca", "4c", 0.2182, 0.25, 0.1174], ["Ni", "4a", 0, 0, 0], ["Mn", "4c", 0.12, 0.25, 0.6517], ["P", "4c", 0.3067, 0.25, 0.6077], ["P", "4c", 0.4387, 0.25, 0.1443], ["O", "4c", 0.0108, 0.25, 0.5056], ["O", "4c", 0.057, 0.25, 0.864], ["O", "4c", 0.2294, 0.25, 0.4563], ["O", "4c", 0.2403, 0.25, 0.781], ["O", "4c", 0.4869, 0.25, 0.3309], ["O", "8d", 0.1307, 0.5618, 0.6305], ["O", "8d", 0.1338, 0.552, 0.107]]}}, "values": {"formation_energy_eV_per_atom": -2.42, "energy_above_hull_meV_per_atom": 22, "band_gap_eV": 0.98, "gap_is_direct": true, "least_direct_gap_eV": 0.98, "density_g_per_cm3": 3.69, "volume_Å3_per_atom": 11.57, "magnetic_order": "ferrimagnetic", "kind_of_order_is_decided_in_this_method": false, "net_moment_μB_per_formula_unit": 1.0, "dimensions_of_bonding": 3, "is_polar": false, "nearest_neighbours_Å": {"P–O": 1.51, "Mn–O": 1.73, "Ni–O": 2.04, "Ca–O": 2.24}, "neighbours": {"Ca": "7 O (6 at 2.24 to 2.48 and 1 at 2.82 Å) [1 more O at 3.14 Å]", "Ni": "6 O (2 at 2.04, 2 at 2.05 and 2 at 2.07 Å) [NiO₆ octahedron, angles 74 to 106°]", "Mn": "6 O at 1.73 to 2.11 Å [MnO₆ octahedron, uneven bonds, angles 72 to 105°]", "P1 and P2": "4 O at 1.51 to 1.58 Å", "O1": "1 P at 1.51 Å and 1 Mn at 1.86 Å (P–O–Mn 156°)", "O2": "1 Mn at 1.73 Å, 2 Ni at 2.05 Å and 1 Ca at 2.82 Å", "O3, O4 and O6": "1 P at 1.56 to 1.58 Å, 1 Mn at 1.92 to 2.11 Å (P–O–Mn 91 to 136°) and 1 Ca at 2.46 to 2.48 Å", "O5": "1 P at 1.52 Å and 2 Ni at 2.07 Å", "O7": "1 P at 1.51 Å, 1 Ni at 2.04 Å and 1 Ca at 2.24 Å"}, "shortest_distances_of_other_pairs_Å": {"Ca–P": 3.14, "Ni–Ni": 3.17, "Ni–Mn": 3.4, "Ca–Ni": 3.52, "Ca–Mn": 3.6}, "lowest_mixture_of_other_formulas": [{"formula": "CaNi3(P2O7)2", "space_group": "P2_1/c", "share_of_atoms": 0.524, "formation_energy_eV_per_atom": -2.362, "structure_is_from": "the Materials Project"}, {"formula": "Ca2P2O7", "space_group": "P4_1", "share_of_atoms": 0.262, "formation_energy_eV_per_atom": -3.098}, {"formula": "MnO2", "space_group": "P4_2/mnm", "share_of_atoms": 0.214, "formation_energy_eV_per_atom": -1.836, "structure_is_from": "the Materials Project"}], "energy_above_that_mixture_meV_per_atom": 22}, "notes_on_the_results": {"notes": ["DFT reaches this structure both by itself and after a learned potential has taken the relaxation's first steps. No distortion of lower symmetry was looked for, except any that an order of spins or orbitals brings, so the crystal may be unstable against one.", "Through its 7 O, Ca shares edges with 2 Ni, 1 Mn and 1 P, and corners with 3 Mn and 4 P. Through its 6 O, Ni shares edges with 2 Ca and 2 Ni, and corners with 2 Mn and 4 P. Through its 6 O, Mn shares edges with 1 Ca and 1 P, and corners with 3 Ca, 2 Ni and 3 P. Through its 4 O, P1 shares an edge with 1 Mn, and corners with 4 Ca and 2 Ni. Through its 4 O, P2 shares an edge with 1 Ca, and corners with 2 Ni and 3 Mn.", "No other structure of this formula was found to lie lower.", "The magnetic order is undecided, since the lowest states are too close to rank with confidence.", "The gap depends on the order: in r²SCAN+U and on the same k-points, another state, with opposed spins and no net moment, has a gap that is 0.18 eV wider.", "Occupations of the d shells' natural orbitals, out of 1 for each spin, with U = 1.7 eV on Mn and 2.4 eV on Ni: Ni, majority 1.00 × 3, 0.99, 0.98 and minority 1.00 × 2, 0.99, 0.15, 0.12; Mn, majority 0.99 × 3, 0.49, 0.39 and minority 0.34, 0.27, 0.19, 0.18, 0.11.", "The band gap is direct, at Γ. Both edges of the gap belong to the majority spin."]}, "run_times": {"relaxation_and_ground_state": ["The learned potential PET-OMat, first guess at the structure, which DFT may not use (56 atoms): 19 s on 4 vCPUs (AMD EPYC).", "r²SCAN+U single point, 46 runs: from 12 s (56 atoms, 36 k-points, light settings) to 2.1 min (112 atoms, 32 k-points, spin-polarised) on 16 vCPUs, summing to 34 min.", "r²SCAN+U search for the lowest filling of the orbitals, 2 runs (56 atoms, 4 k-points, spin-polarised, light settings): 2.7 to 5.5 min each on 4 vCPUs (AMD EPYC).", "r²SCAN+U relaxation, 6 runs: from 37 s (56 atoms, 64 k-points, 2 steps) to 2.5 min (112 atoms, 8 k-points, spin-polarised, 6 steps) on 16 vCPUs (AMD EPYC), summing to 7.3 min.", "r²SCAN+U single point with band energies, 2 runs (56 atoms, 64 k-points, spin-polarised): 57 s (bands at 4 k-points) and 94 s (bands at 73 k-points) on 16 vCPUs (AMD EPYC).", "Together these used 12 vCPU-hours."]}}